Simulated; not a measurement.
{"material": "amorphous SiO₂/largely crystalline HfO₂ with an oxide layer of 75% Pa and 25% In", "family": "dipole layers between amorphous silica and largely crystalline hafnia", "design": {"dopant": "In", "codopant": "Pa", "share": 75}, "added_cations_1e14_per_cm2": {"In": 1.81, "Pa": 5.44}, "method": "Learned potentials made this structure. NEP89 quenched the two films, and PET-MAD relaxed them, and then, with every mass set to 25 u, melted the middle of the stack at 5000 K, held it at 3200 K for 4.5 ps, cooled it to 1400 K in 9 ps and then to 100 K, and relaxed it. r²SCAN at 500 eV (PAW, Γ point, dipole correction) then relaxed it for up to 12 steps, towards 0.12 eV/Å. Atoms tagged 0 stayed where the potentials put them, and those tagged 2 moved as one body. The undoped stacks' and crystalline oxides' values were calculated beforehand in the DFT code, with the same PAW files. A threshold shift is the vacuum step of a blank, which is the same stack with a layer of HfO₂, less this stack's.", "check_against_measurements": "This method missed its check: for six elements, differences between mean shifts were 0.32 V off, where 0.25 was allowed and predicting no change gives 0.44. That supports a large change's direction, and not its size. The other quantities are unchecked. No measured shift was compared for In. No measured shift was compared for Pa.", "limits": "There is no silicon channel, gate metal or fixed charge, and the layer was put at the interface by hand. The potentials have no explicit long-range electrostatics. PET-MAD's energies favour large dipoles more than r²SCAN's do, so it probably exaggerates differences between layers. The slab's free faces can set its gap. The melt's height is fixed by an assumed volume for each oxide, which the added thickness mostly repeats.", "note": "This is one small glass. Its step scatters from glass to glass by 0.6 to 1.2 V, depending on the layer, so only the mean of many is a prediction. A state's shares are as the DFT code divides it among the atoms, and another division would give other shares.", "zero_of_the_shifts": "The blank only adds HfO₂ to HfO₂, which should shift nothing, yet its vacuum step lies 0.26 ± 0.05 V from that of the stack with no layer, for an unknown cause. So the zero of these shifts is unsure by about that much, and those from the blank were mostly more negative than the measured ones. This layer's mean shift is negative from the blank and positive from the stack with no layer, so the calculation doesn't show which way it moves a threshold.", "threshold_shift_of_all_cells_V": {"mean": -0.176, "standard_error": 0.06, "cells": 127, "mean_from_the_stack_with_no_layer": 0.085}, "r2SCAN": {"vacuum_step_hafnia_less_silica_eV": -1.444, "slab_gap_eV": 2.815, "highest_filled_state_shares": {"O": 0.96, "Si": 0.0, "Hf": 0.04, "Pa": 0.0, "In": 0.0}, "lowest_empty_state_shares": {"O": 0.15, "Si": 0.0, "Hf": 0.02, "Pa": 0.82, "In": 0.01}, "threshold_shift_V": -0.417, "largest_force_left_eV_per_angstrom": 0.103, "dopants": {"In": {"effective_coordination_number": 4.73, "oxygen_bond_angstrom": 2.13, "share_of_its_oxygens_on_Si": 0.1, "share_of_its_oxygens_on_Hf": 0.8}, "Pa": {"effective_coordination_number": 5.36, "oxygen_bond_angstrom": 2.175, "share_of_its_oxygens_on_Si": 0.23, "share_of_its_oxygens_on_Hf": 0.8}}, "Si_O_Si_bridges": 41, "oxygens_on_one_Si": 14, "O_O_bonds": 0}, "structure_from_the_learned_potentials": {"cell_angstrom": [10.5, 10.5, 30.0], "elements": "O O O O Si O Si O O O O O Si O O Si Si Si O Si Si O O O Si O Si O O Si O O O Si O O O O O Si Si O O Si O O O O O Si Si O O O O O O Si Si O Si O O O Si Si O O Si O O Si O Hf Hf O O O O O O O O O O O O Hf O O Hf Hf O O O Hf Hf O O Hf O Hf Hf O Hf Hf Hf Hf O O Hf O Hf O O O O O O O O O O Hf O O O O Hf Hf Hf Hf O O O O Hf O Hf O O Hf O O Pa In O O O Pa O Pa O Pa O O O O O In O O O O O Pa O O Pa O", "tags": "01001111001000010100011011110001001000001110110010001011111100011010110121211222221112211222122211121112112111222212111121112122211212222221211111111111111111111111111111", "positions_angstrom": [[7.958, 3.794, 7.846], [6.034, 8.572, 10.302], [5.118, 6.359, 5.546], [9.864, 5.05, 6.295], [2.881, 9.748, 9.73], [0.76, 2.87, 9.998], [1.538, 3.583, 17.594], [6.714, 7.277, 12.431], [9.252, 0.925, 7.997], [0.346, 1.408, 5.864], [0.67, 6.402, 15.105], [6.62, 9.999, 7.86], [1.799, 3.466, 8.808], [5.679, 4.941, 7.634], [5.818, 0.955, 5.687], [1.777, 7.527, 11.328], [1.825, 1.175, 6.542], [5.949, 8.631, 11.945], [1.164, 7.209, 6.753], [4.845, 2.131, 6.237], [5.746, 4.946, 6.002], [6.31, 3.635, 9.907], [6.783, 2.197, 12.035], [1.703, 10.051, 6.547], [0.921, 1.34, 10.574], [4.592, 8.583, 12.787], [7.934, 6.311, 11.968], [4.971, 4.166, 12.171], [5.318, 7.782, 7.875], [0.31, 5.913, 7.326], [3.46, 8.271, 6.201], [0.054, 0.547, 14.619], [8.858, 8.914, 9.026], [5.643, 9.071, 8.809], [1.543, 7.543, 12.947], [2.117, 8.838, 8.626], [7.311, 4.863, 5.537], [4.976, 3.59, 5.485], [1.847, 2.175, 7.83], [2.095, 8.552, 7.027], [9.524, 7.521, 9.621], [0.359, 7.686, 10.524], [7.757, 0.577, 10.185], [9.296, 1.217, 6.368], [0.359, 1.004, 20.809], [3.105, 3.733, 9.7], [4.357, 10.012, 9.127], [9.771, 6.56, 8.352], [7.496, 4.76, 11.945], [6.4, 3.652, 8.318], [5.002, 7.804, 6.275], [8.697, 2.614, 5.791], [2.68, 8.84, 11.036], [8.28, 0.032, 5.818], [10.339, 0.24, 10.152], [8.408, 6.781, 10.508], [0.86, 1.502, 12.184], [8.99, 0.015, 9.294], [7.504, 0.776, 11.782], [2.558, 6.152, 10.979], [6.719, 10.214, 6.222], [3.318, 1.574, 5.964], [5.481, 2.404, 7.747], [2.186, 9.42, 15.362], [10.153, 1.383, 13.259], [8.514, 4.124, 6.349], [2.347, 0.729, 10.115], [6.064, 8.851, 5.598], [6.369, 3.685, 11.516], [9.072, 6.479, 13.085], [1.253, 4.799, 8.059], [1.588, 6.144, 13.799], [6.358, 2.524, 22.691], [7.134, 4.207, 16.768], [7.823, 2.521, 24.084], [8.913, 0.648, 12.548], [8.026, 4.092, 20.428], [1.105, 6.024, 22.694], [1.106, 9.528, 22.691], [1.108, 2.527, 22.701], [9.081, 9.537, 22.493], [3.869, 7.778, 24.45], [0.782, 5.0, 17.948], [1.104, 10.427, 17.984], [6.838, 0.448, 18.22], [6.676, 4.27, 24.513], [3.832, 9.538, 22.494], [3.284, 2.461, 15.394], [4.731, 9.325, 19.104], [3.868, 4.276, 24.46], [5.245, 7.772, 22.984], [7.828, 6.021, 24.082], [9.116, 4.306, 15.948], [1.431, 7.777, 24.503], [9.084, 2.525, 22.501], [5.239, 0.774, 22.983], [9.14, 6.053, 14.971], [8.078, 5.438, 18.022], [2.772, 4.208, 19.95], [10.49, 0.777, 22.986], [5.643, 0.882, 20.839], [4.948, 5.547, 15.051], [4.823, 7.67, 17.654], [6.681, 7.772, 24.509], [9.668, 4.311, 19.216], [1.892, 2.591, 20.704], [7.828, 9.526, 24.08], [6.655, 2.583, 20.276], [2.984, 1.105, 20.046], [8.159, 1.173, 20.282], [2.578, 6.024, 24.08], [6.355, 9.523, 22.694], [2.576, 2.525, 24.088], [9.115, 4.276, 24.457], [8.804, 9.169, 19.3], [1.424, 0.774, 24.512], [9.045, 2.746, 18.021], [3.974, 6.442, 19.126], [9.329, 0.301, 16.822], [5.394, 4.155, 20.736], [9.115, 0.774, 24.458], [5.374, 5.506, 17.166], [6.033, 3.137, 18.356], [3.081, 10.408, 18.55], [6.672, 0.774, 24.509], [9.544, 6.398, 19.711], [3.866, 0.777, 24.456], [1.427, 4.278, 24.515], [10.493, 7.777, 22.981], [4.428, 4.502, 18.928], [8.702, 7.433, 18.103], [10.492, 4.274, 22.989], [4.309, 7.299, 15.69], [9.082, 6.027, 22.497], [9.12, 7.778, 24.45], [3.835, 6.022, 22.497], [2.577, 9.529, 24.078], [3.833, 2.529, 22.502], [5.24, 4.27, 22.988], [7.452, 2.303, 15.872], [6.356, 6.02, 22.698], [9.567, 2.286, 15.864], [0.226, 7.864, 17.758], [5.357, 9.402, 16.387], [2.787, 4.168, 11.871], [4.101, 9.203, 14.615], [6.645, 10.044, 12.375], [9.673, 2.755, 13.926], [6.458, 7.704, 20.919], [1.679, 6.869, 19.203], [1.03, 4.931, 12.863], [0.364, 9.329, 16.107], [1.152, 2.779, 16.207], [5.89, 0.904, 16.477], [1.203, 7.935, 20.655], [3.115, 3.82, 17.335], [3.75, 1.191, 17.192], [4.938, 3.547, 15.474], [6.759, 7.918, 18.252], [7.665, 6.066, 20.859], [2.833, 2.83, 13.539], [0.975, 2.633, 18.804], [3.158, 5.626, 13.986], [8.872, 7.713, 16.048], [6.978, 5.496, 15.092], [9.779, 0.691, 19.046], [2.795, 8.336, 17.946], [0.254, 4.069, 20.868], [6.68, 9.623, 19.986], [4.503, 0.901, 14.77]]}, "structure_after_r2SCAN": {"cell_angstrom": [10.5, 10.5, 30.0], "elements": "O O O O Si O Si O O O O O Si O O Si Si Si O Si Si O O O Si O Si O O Si O O O Si O O O O O Si Si O O Si O O O O O Si Si O O O O O O Si Si O Si O O O Si Si O O Si O O Si O Hf Hf O O O O O O O O O O O O Hf O O Hf Hf O O O Hf Hf O O Hf O Hf Hf O Hf Hf Hf Hf O O Hf O Hf O O O O O O O O O O Hf O O O O Hf Hf Hf Hf O O O O Hf O Hf O O Hf O O Pa In O O O Pa O Pa O Pa O O O O O In O O O O O Pa O O Pa O", "tags": "01001111001000010100011011110001001000001110110010001011111100011010110121211222221112211222122211121112112111222212111121112122211212222221211111111111111111111111111111", "positions_angstrom": [[7.958, 3.794, 7.846], [6.034, 8.592, 10.307], [5.118, 6.359, 5.546], [9.864, 5.05, 6.295], [2.877, 9.78, 9.701], [0.691, 2.872, 9.918], [1.516, 4.162, 17.436], [6.68, 7.311, 12.434], [9.252, 0.925, 7.997], [0.346, 1.408, 5.864], [0.667, 6.615, 15.128], [6.62, 9.999, 7.86], [1.799, 3.466, 8.808], [5.679, 4.941, 7.634], [5.818, 0.955, 5.687], [1.797, 7.626, 11.35], [1.825, 1.175, 6.542], [5.954, 8.68, 11.945], [1.164, 7.209, 6.753], [4.845, 2.131, 6.237], [5.746, 4.946, 6.002], [6.374, 3.642, 9.908], [6.865, 2.24, 12.049], [1.703, 10.051, 6.547], [0.931, 1.361, 10.483], [4.614, 8.698, 12.838], [7.951, 6.373, 12.037], [5.006, 4.192, 12.097], [5.318, 7.782, 7.875], [0.31, 5.913, 7.326], [3.46, 8.271, 6.201], [0.173, 0.769, 14.518], [8.858, 8.914, 9.026], [5.643, 9.071, 8.809], [1.552, 7.682, 12.965], [2.117, 8.838, 8.626], [7.311, 4.863, 5.537], [4.976, 3.59, 5.485], [1.847, 2.175, 7.83], [2.095, 8.552, 7.027], [9.542, 7.528, 9.63], [0.394, 7.703, 10.513], [7.768, 0.607, 10.158], [9.296, 1.217, 6.368], [0.268, 1.719, 20.692], [3.053, 3.757, 9.763], [4.357, 10.012, 9.127], [9.771, 6.56, 8.352], [7.536, 4.814, 11.986], [6.4, 3.652, 8.318], [5.002, 7.804, 6.275], [8.697, 2.614, 5.791], [2.669, 8.957, 11.057], [8.28, 0.032, 5.818], [10.353, 0.23, 10.138], [8.457, 6.817, 10.576], [0.954, 1.535, 12.094], [8.999, 0.012, 9.285], [7.547, 0.808, 11.753], [2.665, 6.289, 11.04], [6.719, 10.214, 6.222], [3.318, 1.574, 5.964], [5.481, 2.404, 7.747], [2.375, 9.837, 15.42], [10.212, 1.446, 13.111], [8.514, 4.124, 6.349], [2.35, 0.773, 10.0], [6.064, 8.851, 5.598], [6.441, 3.724, 11.514], [9.045, 6.637, 13.188], [1.253, 4.799, 8.059], [1.612, 6.31, 13.858], [6.28, 3.234, 22.573], [7.245, 4.535, 16.736], [7.744, 3.232, 23.966], [8.976, 0.632, 12.489], [7.928, 4.901, 20.174], [1.026, 6.735, 22.576], [1.027, 10.239, 22.573], [1.029, 3.238, 22.582], [9.002, 10.248, 22.375], [3.79, 8.488, 24.332], [0.831, 5.598, 17.848], [1.155, 10.942, 17.981], [7.256, 0.87, 18.089], [6.597, 4.98, 24.395], [3.754, 10.249, 22.376], [3.392, 2.9, 15.403], [5.023, 10.235, 18.686], [3.789, 4.986, 24.342], [5.166, 8.483, 22.866], [7.749, 6.732, 23.964], [9.136, 4.585, 15.663], [1.352, 8.487, 24.385], [9.005, 3.236, 22.383], [5.16, 1.485, 22.865], [9.119, 6.512, 15.119], [8.438, 6.105, 17.462], [2.718, 4.871, 19.822], [10.411, 1.488, 22.868], [5.63, 1.529, 20.722], [4.991, 5.976, 15.2], [4.932, 8.266, 17.699], [6.602, 8.483, 24.391], [9.661, 4.999, 19.053], [1.819, 3.28, 20.603], [7.749, 10.236, 23.962], [6.735, 3.249, 20.309], [2.953, 1.791, 20.032], [8.117, 1.723, 20.268], [2.499, 6.735, 23.962], [6.276, 10.234, 22.576], [2.497, 3.236, 23.97], [9.036, 4.987, 24.339], [8.897, 9.816, 19.265], [1.345, 1.485, 24.394], [8.879, 3.398, 18.04], [4.035, 6.926, 19.019], [9.551, 0.895, 16.756], [5.359, 4.777, 20.657], [9.036, 1.484, 24.34], [5.535, 5.911, 17.233], [6.057, 3.541, 18.361], [3.083, 11.021, 18.605], [6.594, 1.485, 24.391], [9.433, 7.023, 19.622], [3.787, 1.488, 24.338], [1.348, 4.989, 24.397], [10.414, 8.488, 22.863], [4.454, 4.974, 18.827], [8.802, 8.086, 18.015], [10.413, 4.984, 22.871], [4.284, 7.722, 15.85], [9.004, 6.738, 22.379], [9.041, 8.489, 24.332], [3.756, 6.733, 22.379], [2.498, 10.24, 23.96], [3.754, 3.24, 22.384], [5.161, 4.981, 22.87], [7.494, 2.63, 15.853], [6.278, 6.731, 22.58], [9.61, 2.68, 15.571], [0.412, 8.355, 17.79], [5.744, 9.712, 16.173], [2.875, 4.328, 11.896], [4.259, 9.597, 14.593], [6.678, 10.088, 12.348], [9.661, 2.862, 13.63], [6.236, 8.439, 20.856], [1.783, 7.381, 19.298], [1.147, 5.078, 12.896], [0.525, 9.771, 16.119], [1.145, 3.3, 16.08], [5.943, 1.253, 16.609], [1.077, 8.486, 20.647], [3.114, 4.33, 17.229], [3.73, 1.693, 17.163], [5.07, 3.948, 15.539], [6.849, 8.291, 18.408], [7.543, 6.84, 20.719], [2.884, 2.998, 13.536], [0.918, 3.236, 18.665], [3.187, 5.825, 14.143], [9.101, 8.424, 15.98], [6.994, 5.934, 15.104], [9.775, 1.362, 18.892], [2.942, 8.936, 18.258], [0.206, 4.777, 20.737], [6.814, 10.334, 20.024], [4.647, 1.289, 14.868]]}, "run_times": ["melt and quench of 2 cells with the learned potential PET-MAD, 64 runs (170 atoms): 4,447 to 6,312 s each on 4 vCPUs (AMD EPYC).", "r²SCAN relaxation, 128 runs (170 atoms): 335 to 3,341 s each on 16 vCPUs (AMD EPYC, Intel Xeon).", "HSE06 single point, 4 runs (170 atoms): 583 to 734 s each on 16 vCPUs (AMD EPYC)."]}